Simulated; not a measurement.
{"material": "amorphous Si₆₅B₂₉Y₆ oxynitride with 38% N", "nominal_atomic_percent": {"B": 11.45, "N": 23.0, "O": 37.53, "Si": 25.66, "Y": 2.37}, "how_its_cells_were_made": "The learned potential PET-MAD-S 1.6 cooled 6 melts of about 100 atoms (starting temperature 3700 to 4100 K) at 100 to 110 K/ps, with its pressure corrected to DFT's, to 45% of their starting temperature, and then to 300 K in a few ps. VASP, in r²SCAN+rVV10 without spin, then relaxed each glass's atoms and volume at 0 K. Springs kept the hot anions from pairing. So fast a quench leaves more disorder than a real glass has, and the composition may really crystallise or unmix.", "caution": "Some of these results are doubtful; see the notes after them.", "cells": 6, "density": {"method": "The volume that VASP's r²SCAN+rVV10 gave after the learned potential's quench.", "known_error": "It was 4% from the measured density (root mean square) in 45 oxide glasses and dense films.", "g_per_cm3": 2.66}, "thermal_conductivity": {"method": "Calculated by the harmonic theory of Allen and Feldman, in r²SCAN+rVV10 without spin, by our plane-wave PAW DFT code. That relaxed each cell's atoms again at its volume, to 0.003 eV/Å, and found its force constants by perturbation theory, at 500 eV and Γ. They were interpolated to 4×4×4 wavevectors, with the long-ranged forces of the Born charges. A mode's diffusivity sums its couplings to the others by the heat flux, and we gave that sum's delta function a Gaussian's standard deviation of 1.7 to 1.8 meV, which is four spacings of the lower half of the modes. The modes have Bose–Einstein statistics, and the structure is frozen at every temperature. Anharmonicity, the long free paths of sound waves, any electrons' heat and a film's interfaces are left out.", "known_error": "It usually reads low, and it failed its check on films. For about 55 bulk oxide glasses at room temperature, it gave a median 0.8 of the measured value, and 0.65 to 1.1 for eight in ten. About a quarter of those were measured as diffusivities, which we multiplied by our own heat capacities. For 19 oxide and nitride films the median was 0.8 too, but that range was 0.5 to 1.6, and it predicted the changes between one laboratory's films no better than assuming none. In–Zn and In–Ga–Zn oxides read 0.45 to 0.75, and no oxide of Hf or Zr could be checked. Other temperatures are nearly unchecked, and the cold values can be much lower still, as Si₃N₄'s was at 100 K.", "numerical_tests": "In tests on three to fourteen oxide cells each, other k-points, a higher cutoff or HSE06 moved the value at 300 K by under 2%. Twice the atoms moved Al₂O₃'s by 2%, and SiO₂'s by −1 ± 8%. VASP's force constants, with our own sum, agreed within 3% in two cells.", "at_300_k_w_per_m_k": 0.902, "its_standard_error_over_the_cells": 0.02, "by_cell_at_300_k_w_per_m_k": {"1": 0.949, "2": 0.896, "3": 0.89, "4": 0.943, "5": 0.849, "6": 0.886}, "thermal_diffusivity_at_300_k_mm2_per_s": 0.481, "by_temperature_w_per_m_k": {"100 K": 0.39, "150 K": 0.575, "200 K": 0.715, "250 K": 0.821, "300 K": 0.902, "400 K": 1.02, "500 K": 1.09, "600 K": 1.13}}, "minimum_thermal_conductivity": {"method": "Cahill and Pohl's formula, for comparison, with the speeds of sound from Voigt's averages of VASP's r²SCAN+rVV10 elastic constants. For those a learned potential proposed how the ions follow a strain.", "known_error": "For about 75 oxides and nitrides, the value at 300 K was a median 1.0 times the measured one, and 0.7 to 1.6 for eight in ten. Such cells' Young's moduli average about a fifth under the measured ones, so the speeds are probably a tenth low.", "longitudinal_and_transverse_speeds_km_per_s": [7.09, 4.1], "at_300_k_w_per_m_k": 1.3, "at_high_temperature_w_per_m_k": 1.6}, "thermodynamics": {"method": "Our harmonic sums over the same r²SCAN+rVV10 modes of our DFT code, at constant volume.", "known_error": "They weren't checked against measurements. They leave out anharmonicity, expansion, the glass transition and the configurational entropy.", "heat_capacity_j_per_g_k": {"100 K": 0.222, "150 K": 0.367, "200 K": 0.496, "250 K": 0.609, "300 K": 0.705, "400 K": 0.855, "500 K": 0.958, "600 K": 1.03}, "vibrational_entropy_at_300_k_j_per_k_and_mole_of_atoms": 12.1, "zero_point_energy_mev_per_atom": 113.0}, "vibrations": {"method": "Our sums over the same harmonic r²SCAN+rVV10 modes and Allen–Feldman diffusivities of our DFT code, with the cells pooled. A participation ratio is 1 where all atoms share a mode's energy equally.", "known_error": "They weren't checked against measurements. In four cells of various glasses, VASP's wavenumbers agreed within about 5 cm⁻¹ (root mean square). So small a cell describes the lowest band poorly, and overstates a localised mode's participation ratio.", "columns": ["per cent of the modes", "their mean diffusivity in mm²/s", "per cent of the conductivity at 300 K", "their mean participation ratio at Γ", "per cent of the infrared intensity at Γ, by the Born charges of every cell"], "by_wavenumber_per_cm": {"0 to 100": [3.7, 0.946, 12.8, 0.25, 0.1], "100 to 200": [10.4, 0.656, 24.4, 0.37, 0.6], "200 to 300": [11.0, 0.561, 20.5, 0.43, 1.1], "300 to 400": [11.6, 0.482, 16.6, 0.45, 3.0], "400 to 500": [10.5, 0.385, 10.5, 0.43, 5.6], "500 to 600": [7.4, 0.322, 5.2, 0.39, 4.2], "600 to 700": [7.7, 0.287, 3.9, 0.3, 4.3], "700 to 800": [7.0, 0.255, 2.5, 0.3, 6.8], "800 to 900": [6.6, 0.186, 1.4, 0.24, 11.1], "900 to 1000": [6.2, 0.162, 0.8, 0.17, 15.4], "1000 to 1100": [6.3, 0.201, 0.8, 0.17, 15.7], "1100 to 1200": [4.6, 0.199, 0.4, 0.13, 10.4], "1200 to 1300": [2.7, 0.17, 0.2, 0.09, 7.4], "1300 to 1400": [2.0, 0.168, 0.1, 0.07, 6.4], "1400 to 1500": [1.5, 0.122, 0.0, 0.05, 4.8], "1500 to 1600": [0.4, 0.054, 0.0, 0.04, 0.7], "1600 to 1700": [0.1, 0.043, 0.0, 0.02, 0.3], "1800 to 1900": [0.2, 0.038, 0.0, 0.02, 1.2], "1900 to 2000": [0.1, 0.027, 0.0, 0.02, 0.6], "2000 to 2100": [0.1, 0.031, 0.0, 0.02, 0.3]}}, "dielectric_response": {"method": "Perturbation theory in r²SCAN+rVV10 by our DFT code, on a shifted 2×2×2 mesh, with the ions' part from the harmonic modes at Γ. One soft mode can dominate that part in a cell, so these are medians over every cell.", "known_error": "These weren't themselves checked against measurements. In 356 oxide cells both constants were a median 2% above those of a method in VASP, whose static constant erred by about 25% against measured oxides. That one was 1.6 to 1.8 times too high for five of nine films with much La or Zr, and only 0.4 to 0.6 of the four highest measured constants, those of Nb₂O₅, SrTa₂O₆, LaLuO₃ and a bismuth borate.", "electronic_dielectric_constant": 2.92, "static_dielectric_constant": 6.12, "mean_born_charges_e": {"B": 2.08, "N": -2.11, "O": -1.79, "Si": 3.25, "Y": 3.58}}, "notes_on_the_results": {"caution": ["In these cells, as last relaxed in r²SCAN+rVV10 by our DFT code, boron has only two neighbours within 2 Å at 6 of 69 sites. The learned potential's fast quench often leaves such atoms, which a real glass needn't have. In r²SCAN+rVV10, cells with them typically have a harmonic mode at 1,800 to 2,100 cm⁻¹, which cells without them lack."]}, "run_times": ["r²SCAN+rVV10 relaxation, perturbation theory with a field and Allen–Feldman sums in our DFT code, 6 runs (99 to 104 atoms): 373 to 494 s each on 16 vCPUs (AMD EPYC)."]}